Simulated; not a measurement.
{"formula": "Ge3SiTe4", "space_group": "Pmn2_1", "property": "Seebeck coefficient against doping and temperature", "of": {"carriers": "electrons"}, "method": {"name": "Boltzmann equation at a constant relaxation time, on HSE06's bands with spin–orbit coupling, as our own script fitted them to its levels and r²SCAN's", "program": "The DFT code and BoltzTraP2 26.3.1", "known_error": "In our tests on five undoped semimetals at 300 K, it had the wrong sign in two, and missed the measured coefficients by 8 to 79 μV/K, while it gave another, Fe₂VAl, a false gap of about 1 eV. In later tests with the DFT code on ScAs and WSi₂, whose bands overlap by over 1 eV, it had the right signs, and missed their small coefficients by up to 7 μV/K. In our tests on 16 doped crystals with gaps under 1 eV in r²SCAN, it missed 66 measured coefficients by 20 μV/K in the median, and nine in ten by under 70."}, "notes": ["BoltzTraP2 interpolated the bands from 688 k-points that symmetry leaves distinct, and misses further points near the edges by about 24 meV.", "The undoped values hang on the gap, and the coefficient above all on the assumption that electrons and holes have the same relaxation time. At 300 K they hold only for a perfect crystal, since a real one's defects can outnumber so few carriers.", "Each mass is that of one parabolic band with as many electrons and the same conductivity or Seebeck coefficient. Those are of the electrons alone, and count the undoped crystal's own among them.", "The values without an axis are for grains of all orientations side by side.", "While one sign of carrier conducts, the coefficient depends on how the relaxation time changes with energy, and not on its length. The second set of values has scattering in proportion to the density of states, which in doped crystals missed measurements by more, nearly always falling short, and sometimes had the wrong sign.", "Doping only moves the Fermi level in the static crystal's bands, which is crude at 10²¹ per cm³. Phonon drag and polarons are left out, and whether the crystal can be so doped or so heated isn't calculated.", "The remaining notes are on the crystal's structure and ground state.", "The ground state's two gaps alone don't show whether spin–orbit coupling has inverted the bands."], "caution": "Some of these results are doubtful; see the notes after them.", "values": {"seebeck_coefficient_microvolt_per_K": null}, "structure": {"cell": {"a": 11.828, "b": 5.929, "c": 5.978}, "sites": [["Ge", "2a", 0, 0.233, 0], ["Ge", "4b", 0.25, 0.2628, 0.4998], ["Si", "2a", 0, 0.7764, 0.4968], ["Te", "2a", 0, 0.244, 0.5379], ["Te", "2a", 0, 0.7507, 0.0476], ["Te", "4b", 0.2465, 0.7504, 0.5385]], "relaxed_in": "r²SCAN+rVV10", "starting_structure": "a calculated one from the Alexandria database"}, "ground_state": {"method": "r²SCAN+rVV10", "program": "dft", "energy_above_hull_meV_per_atom": 110, "magnetic_order": "none"}, "notes_on_the_results": {"notes": ["The interpolation misses further points near the edges by about 24 meV, which is more than our check allows. So the figures are only a guide, and aren't counted as this crystal's values.", "The bands are r²SCAN's, corrected by a fit to HSE06's own levels at 47 k-points. Near the edges the fit misses a point that is left out of it by about 9 meV, on average.", "The bands have a gap of 0.39 eV, against a gap of 0.14 eV in r²SCAN with spin–orbit coupling. HSE06 was made self-consistent on a thin k-mesh, which can widen a narrow gap by about 0.05 eV.", "Within 0.3 eV of their bottom, the conduction bands have minima at the zone-boundary point k = (0, 0.5, 0.5) (one valley, shared by 2 bands) and at the zone-boundary point k = (0, 0.5, 0.5) (one valley, shared by 2 bands, 0.07 eV higher). Here k is in the reciprocal axes of the conventional cell. Valleys with a barrier of under 15 meV between them count as one.", "The undoped crystal's own electrons and holes change the coefficient by 10 μV/K or more up to 10¹⁸ per cm³ at 600 K and up to 10¹⁹ at 900 K, and the second set's often at heavier doping and lower temperature too. Those values, of which some even have their sign reversed, hang on the gap, and on giving electrons and holes the same relaxation time.", "The highest power factor is sought among the dopings of 10¹⁷ to 10²¹ per cm³ that give the coefficient the carriers' own sign, and leave the Fermi level within 0.5 eV of the gap. At 600 and 900 K it is still rising at one of those limits. At 300 K its coefficient is under 100 μV/K in size, so the carriers' own conduction of heat would leave a poor thermoelectric.", "The remaining notes are on the crystal's structure and ground state.", "In r²SCAN+rVV10, a gap as narrow as this crystal's is often half the real one, or less."]}, "run_times": {"this_property": ["r²SCAN single point, 2 runs (16 atoms): 18 s (24 k-points) and 45 s (100 k-points) on 4 vCPUs (AMD EPYC).", "r²SCAN single point with band energies, 4 runs (16 atoms, 64 k-points): from 16 s (bands at 21 k-points) to 41 s (bands at 96 k-points) on 16 vCPUs (AMD EPYC), summing to 99 s.", "r²SCAN single point with band energies, 2 runs (16 atoms, 64 k-points, bands at 7 k-points): 36 to 37 s each on 4 vCPUs (AMD EPYC).", "r²SCAN+SOC single point with band energies, 14 runs (16 atoms, 48 k-points): from 37 s (bands at 34 k-points) to 2.7 min (bands at 66 k-points) on 16 vCPUs, summing to 27 min.", "Gaussian-process model of a hybrid's correction to the bands, 4 runs: 6 to 9 s each on 4 vCPUs (AMD EPYC), summing to 30 s.", "HSE06+SOC single point with band energies, 6 runs (16 atoms, 8 k-points, light settings): from 2.7 min (bands at 6 k-points) to 6.8 min (bands at 9 k-points) on 32 vCPUs (Intel Xeon), summing to 26 min.", "BoltzTraP2, band interpolation and Boltzmann transport (16 atoms, 46 bands, 688 irreducible k-points): 19 s on 4 vCPUs (AMD EPYC).", "BoltzTraP2, band interpolation and search for valleys (16 atoms, 46 bands, 688 irreducible k-points): 15 s on 4 vCPUs (AMD EPYC).", "Together these used 22 vCPU-hours."]}}